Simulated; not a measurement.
{"formula": "PdGa6", "space_group": "Cmcm", "property": "optical response and colour of a metal", "method": {"name": "r²SCAN", "program": "dft", "known_error": "In our tests on 21 metals, its reflectance near 633 nm missed the measured one by 4 percentage points in the median, but by 19 to 28 in copper, TiN and AuAl₂, and in an earlier test by 38 in VN."}, "notes": ["The spectrum is that of independent particles, without local fields or spin–orbit coupling. The free electrons' damping isn't calculated, but taken as 0.1 eV. The transitions between bands are smeared by 0.1 eV, and their lifetimes, which would smooth peaks and dips, are left out.", "A reflectance is a flat surface's at normal incidence, and the colour is that of its mirror reflection in daylight. They and ε are means over polarisations. The film is free-standing and has that mean ε, and the sunlight is AM1.5G. The sphere is far smaller than the wavelength, and a value for a range is a mean over photon energy.", "The lowest plasmon is taken as the first energy at which ε₁ rises through zero with an ε₂ under 2, or under 5 if that zero is sharp. The strongest peak of energy loss can lie far higher. Over 8 eV ε₁ often grazes zero, so the plasmon can be many eV wide, and another zero could have counted. Its energy hasn't been tested against measurement."], "structure": {"cell": {"a": 6.9, "b": 8.66, "c": 8.226}, "sites": [["Pd", "4c", 0, 0.1065, 0.25], ["Ga", "8e", 0.2003, 0, 0], ["Ga", "8f", 0, 0.3101, 0.0171], ["Ga", "8g", 0.1995, 0.7975, 0.25]], "relaxed_in": "r²SCAN", "starting_structure": "a calculated one from the Alexandria database"}, "values": {"unscreened_plasma_energy_of_free_electrons_eV": 5.95, "least_unscreened_plasma_energy_over_polarisations_eV": 4.89, "polarisation_of_plasmon_and_onset": "along a", "lowest_plasmon_eV": 14.31, "interband_onset_eV": null, "reflectance_percent": {"450 nm": 75, "550 nm": 76, "633 nm": 77, "650 nm": 77}, "permittivity_at_633_nm": {"ε1": -26, "ε2": 32}, "interband_ε2": {"0.5 eV": 124, "0.75 eV": 87, "1 eV": 85, "1.25 eV": 64, "1.5 eV": 50, "2 eV": 30, "3 eV": 13, "5 eV": 5.4}, "plasmonic_quality_−ε1/ε2_at_633_nm": 0.8, "colour_CIELAB": {"L*": 90, "a*": 0, "b*": 1, "C*": 1}, "sunlight_absorbed_by_an_opaque_piece_percent": 23, "daylight_through_a_10_nm_film_percent": 12, "width_of_hyperbolic_range_eV": 0.0, "absorption_of_a_small_sphere_in_water_um2_per_um3": {"400 to 700 nm": 7.8, "700 to 1350 nm": 2.0}, "mean_interband_ε2_from_800_to_2500_nm": 78}, "ground_state": {"method": "r²SCAN", "program": "dft", "energy_above_hull_meV_per_atom": 64, "magnetic_order": "none"}, "notes_on_the_results": {"notes": ["The free electrons' plasma energy is 5.95 eV (6.8 along a, 5.9 along b and 4.9 along c). The plasmon is given for light polarised along a, where the crystal conducts best. With the transitions between bands, the lowest plasmon lies at 14.31 eV, where that polarisation's ε₁ rises through zero and ε₂, with the free electrons' part, is 0.39.", "For light polarised along a, the ε₂ of the transitions between bands is already over 1 at 0.3 eV, the lowest energy that is looked at, so no onset is given. A clear window, in which it stays under 1 just above the plasmon, is looked for only where the plasmon lies under 5 eV.", "At 633 nm, by axis, ε is −35 + 29i along a, −26 + 32i along b and −17 + 35i along c. Depending on the polarisation, it reflects 82% along a, 77% along b and 71% along c, a contrast of 11 points.", "The absorption of a small sphere of it in water has no strong, clear peak between 0.5 and 5 eV, but rises to 75 μm² per μm³ by 5 eV. The sphere's plasmon needs ε₁ near −3.5 and a small ε₂."]}, "run_times": {"this_property": ["r²SCAN single point with independent-particle optics (14 atoms, 256 k-points, 181 bands, k·p interpolation between the k-points): 7.6 min on 4 vCPUs (Intel Xeon)."]}}